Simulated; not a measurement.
{"formula": "Ba2TeSe3", "space_group": "Immm", "property": "Seebeck coefficient against doping and temperature", "of": {"carriers": "holes"}, "method": {"name": "Boltzmann equation at a constant relaxation time, on r²SCAN's bands with spin–orbit coupling and without rVV10", "program": "The DFT code and BoltzTraP2 26.3.1", "known_error": "In our tests on six undoped semimetals at 300 K, it had the wrong sign in four, and missed the measured coefficients by 9 to 177 μV/K. In later tests with the DFT code on ScAs and WSi₂, whose bands overlap by over 1 eV, it had the right signs, and missed their small coefficients by up to 7 μV/K. Our only test on a doped crystal whose bands overlap by over 0.1 eV in r²SCAN was Cu₃SbSe₄, which is really a semiconductor, and there it missed measured coefficients by up to 340 μV/K. Our checks add no k-points between the lines that a note describes, so a value can occasionally be off by several times what they show, above all where many bands cross near an edge, as in a supercell."}, "notes": ["Each mass is that of one parabolic band with as many holes and the same conductivity or Seebeck coefficient. Those are of the holes alone, and count the undoped crystal's own among them.", "While one sign of carrier conducts, the coefficient depends on how the relaxation time changes with energy, and not on its length. The second set of values has scattering in proportion to the density of states, which in doped crystals missed measurements by more, nearly always falling short, and sometimes had the wrong sign. Among undoped semimetals it had the measured sign in CoSi, NbP, NbAs, TaAs and ScAs, but on r²SCAN's bands not in Fe₂VAl.", "Doping only moves the Fermi level in the static crystal's bands, which is crude at 10²¹ per cm³. Phonon drag and polarons are left out, and whether the crystal can be so doped or so heated isn't calculated."], "caution": "Some of these results are doubtful; see the notes after them.", "values": {"net_doping_per_cm3": [1e+18, 1e+19, 1e+20, 1e+21], "seebeck_coefficient_microvolt_per_K": {"300 K": [-1, -1, null, -4], "600 K": [-1, -1, -2, -10], "900 K": [-3, -3, -4, -17]}, "seebeck_coefficient_with_scattering_by_density_of_states_microvolt_per_K": {"300 K": [-5, -5, -6, -11], "600 K": [-11, -11, -12, -24], "900 K": [-22, -22, -23, -36]}, "seebeck_coefficient_by_axis_microvolt_per_K": {"a": {"300 K": [16, 16, 15, 10], "600 K": [32, 32, 30, 21], "900 K": [48, 48, 46, 32]}, "b": {"300 K": [-2, -2, null, -6], "600 K": [-4, -4, -4, -14], "900 K": [-7, -7, -8, -22]}, "c": {"300 K": [null, null, null, null], "600 K": [31, 31, 32, 38], "900 K": [49, 49, 50, 62]}}, "conductivity_over_relaxation_time_1e18_per_ohm_m_s": {"300 K": [270, 270, 270, 250], "600 K": [270, 270, 270, 250], "900 K": [260, 260, 260, 250]}, "conductivity_over_relaxation_time_by_axis_1e18_per_ohm_m_s": {"a": {"300 K": [56, 56, 58, 78], "600 K": [55, 55, 58, 77], "900 K": [54, 54, 57, 77]}, "b": {"300 K": [740, 740, 740, 680], "600 K": [740, 740, 740, 670], "900 K": [740, 740, 730, 660]}, "c": {"300 K": [null, null, 0.41, 0.62], "600 K": [0.4, 0.4, 0.42, 0.64], "900 K": [0.42, 0.42, 0.44, 0.66]}}, "undoped_seebeck_coefficient_microvolt_per_K": {"300 K": -1, "600 K": -1, "900 K": -3}, "undoped_seebeck_coefficient_with_scattering_by_density_of_states_microvolt_per_K": {"300 K": -5, "600 K": -11, "900 K": -22}, "undoped_seebeck_coefficient_by_axis_microvolt_per_K": {"a": {"300 K": 16, "600 K": 32, "900 K": 48}, "b": {"300 K": -2, "600 K": -4, "900 K": -7}, "c": {"300 K": null, "600 K": 31, "900 K": 49}}, "undoped_conductivity_over_relaxation_time_1e18_per_ohm_m_s": {"300 K": 270, "600 K": 270, "900 K": 260}, "undoped_conductivity_over_relaxation_time_by_axis_1e18_per_ohm_m_s": {"a": {"300 K": 55, "600 K": 55, "900 K": 54}, "b": {"300 K": 740, "600 K": 740, "900 K": 740}, "c": {"300 K": null, "600 K": 0.4, "900 K": 0.42}}, "undoped_carriers_of_each_sign_per_cm3": {"300 K": 1.1e+21, "600 K": 1.1e+21, "900 K": 1.1e+21}, "fermi_level_below_the_valence_band_top_eV": {"300 K": [0.43, 0.43, 0.45, 0.62], "600 K": [0.42, 0.43, 0.45, 0.62], "900 K": [0.42, 0.42, 0.44, 0.61]}, "conductivity_mass_in_electron_masses": {"300 K": [0.94, 0.94, 0.95, 1.1], "600 K": [0.95, 0.95, 0.96, 1.1], "900 K": [0.97, 0.97, 0.98, 1.1]}, "seebeck_mass_in_electron_masses": {"300 K": [0.55, 0.55, null, 0.45], "600 K": [0.56, 0.56, 0.55, 0.46], "900 K": [0.57, 0.57, 0.56, 0.49]}, "overlap_of_these_bands_eV": 1.03}, "structure": {"cell": {"a": 4.34, "b": 5.388, "c": 17.029}, "sites": [["Ba", "4i", 0, 0, 0.3542], ["Te", "2a", 0, 0, 0], ["Se", "2d", 0.5, 0, 0.5], ["Se", "4i", 0, 0, 0.1656]], "relaxed_in": "r²SCAN+rVV10", "starting_structure": "a calculated one from the Alexandria database"}, "ground_state": {"method": "r²SCAN+rVV10", "program": "dft", "energy_above_hull_meV_per_atom": 43, "magnetic_order": "none"}, "notes_on_the_results": {"notes": ["The undoped crystal's own electrons and holes change the coefficient by 10 μV/K or more up to 10²¹ per cm³ at 300 K, up to 10²¹ at 600 K and up to 10²¹ at 900 K, and the second set's often at heavier doping and lower temperature too. Those values, of which some even have their sign reversed, hang on the overlap, and on giving electrons and holes the same relaxation time. r²SCAN can close a real gap. HSE06 gives these bands no gap.", "The bands have an overlap of 1.03 eV, against an overlap of 1.03 eV without spin–orbit coupling. A narrow gap or an overlap can change much with the method, and these results with it.", "Within 0.3 eV of their top, the valence bands have maxima at Γ (one valley).", "The sums count the calculated bands' states within 1.2 eV of the band edges, with BoltzTraP2's limit on the Fermi function's argument (fd._FD_XMAX) set to 60. For the second set, our script finds the mean squared velocity at each energy in bins of 0.005 meV, on up to eight randomly shifted k-meshes.", "BoltzTraP2 interpolated the bands from 1,311 k-points that symmetry leaves distinct, and misses further points in and around the overlap by about 4 meV. The crystal's lattice planes lie up to 8.5 Å apart, so each k-point near a band edge was put on a line of 16 across the zone, at right angles to those planes. As a check, the sums were repeated with lines of half as many, and with a Fourier series that is smoother from one line to the next, and on a coarser mesh of the interpolated bands, each time with other random shifts. That changes the given tables of Seebeck coefficients and conductivities by 5% or less, with a coefficient's size taken as at least 86 μV/K and at most 500. Any that it changes by over 5%, or doesn't give, is null, as is an axis's coefficient wherever its conductivity is. So is any mass or power factor that rests on one, or itself changes by over 10%, or whose best doping isn't settled.", "If the real crystal has a gap, even HSE06 may leave it too narrow or closed, since the structure was relaxed without one, which can move the bonds that set it.", "The undoped values hang on the overlap, and the coefficient above all on the assumption that electrons and holes have the same relaxation time.", "The values without an axis are for grains of all orientations side by side. It can conduct under 5% as well along c as it does at best, so the coefficient there is of little use, and a few carriers of the other sign can set it.", "No doping that was calculated gives the coefficient the carriers' own sign, so they have no power factor."]}, "run_times": {"this_property": ["r²SCAN single point, 2 runs (6 atoms): 12 s (64 k-points) and 17 s (480 k-points) on 4 vCPUs (AMD EPYC).", "r²SCAN single point with band energies (6 atoms, 240 k-points, bands at 220 k-points): 13 s on 16 vCPUs (AMD EPYC).", "r²SCAN+SOC single point with band energies, 4 runs (6 atoms, 288 k-points): from 26 s (bands at 48 k-points) to 65 s (bands at 260 k-points) on 16 vCPUs (Intel Xeon), summing to 3.4 min.", "r²SCAN+SOC single point with band energies, 3 runs (6 atoms, 288 k-points, bands at 179 k-points): 2.1 to 2.2 min each on 4 vCPUs (Intel Xeon), summing to 6.5 min.", "BoltzTraP2, band interpolation and Boltzmann transport, 4 runs (6 atoms, 7 bands): from 36 s to 77 s (both of those: 1,311 irreducible k-points) on 4 vCPUs (AMD EPYC), summing to 3.7 min.", "BoltzTraP2, band interpolation and search for valleys (6 atoms, 7 bands, 780 irreducible k-points): 21 s on 4 vCPUs (Intel Xeon).", "Together these used 1.7 vCPU-hours."]}}